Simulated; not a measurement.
{"series": "Core levels of the products of the adsorption of InMe3 on the bare (110) faces of zinc-blende semiconductors", "what_changes": "the compound", "about": "These values are gathered from the members' own records, and the series may have further members that aren't given here. A pair of members is compared in the methods that have both. The methods disagree on it if two put it in opposite orders, each by more than any stated margin, and it's otherwise too close to tell if one is within that margin. Signs are counted likewise. A percentage is null where the mean size is within the margin. Agreement between methods doesn't show that they're right.", "quantities": [{"quantity": "In 3d5/2 binding energy from the clean face's vacuum level, in eV", "methods_and_checks": ["Plane-wave PAW DFT in VASP 6.6.1, as the difference of total energies with and without a core hole, corrected on a surface for the hole's periodic images. Each functional takes the same structure, which r²SCAN+rVV10 in our DFT code relaxed, mostly from a learned potential's proposal. Each element's binding energies are tied to one measured line, so the functionals' agreement on their size shows little, and it's their changes between members that test them. The runs have a frozen core, and on our test molecules r²SCAN's 2p shifts of Al, Si, P and S were on average 6 to 7% larger than all-electron PySCF's, by up to 0.6 eV, and some metals' were off by as large a share or more. A small shift whose initial- and final-state parts nearly cancel can be off by a larger one. A member with unlike atoms of an element gives the sort that its note names. Unless the quantity names an element, that atom can be of another element from one member to the next, as the one that binds comes first. Outside metals each face has its own zero, its vacuum level, so a change of binding energy between faces includes that of their potentials, and spectra wouldn't show it as it stands. Members can differ in their site and coverage, and their own records have the known errors."], "members": [{"member": "bare GaAs(110)", "note": "3d5/2 of In in C2H6In, bonded to 2 C, and to As of the surface; its sort is unchecked against measurements", "r²SCAN": 449.74, "HSE06": 449.74, "PBEsol": 449.6}, {"member": "bare InP(110)", "note": "3d5/2 of In in C2H6In, bonded to 2 C, and to P and In of the surface; its sort is unchecked against measurements", "r²SCAN": 448.48, "HSE06": 448.42, "PBEsol": 448.48}], "agreement": {"margin": 0.1, "all methods": {"on_each_member's_sign": {"agree": 2, "disagree": 0}, "on_each_pair's_order": {"agree": 1, "disagree": 0}}, "HSE06 against r²SCAN": {"on_each_member's_sign": {"agree": 2, "disagree": 0}, "on_each_pair's_order": {"agree": 1, "disagree": 0}, "mean_difference": -0.03, "mean_absolute_difference_as_percent_of_the_mean_size": 0.0, "mean_absolute_difference_in_changes_between_members_as_percent_of_their_mean_size": 4.8}, "PBEsol against r²SCAN": {"on_each_member's_sign": {"agree": 2, "disagree": 0}, "on_each_pair's_order": {"agree": 1, "disagree": 0}, "mean_difference": -0.07, "mean_absolute_difference_as_percent_of_the_mean_size": 0.0, "mean_absolute_difference_in_changes_between_members_as_percent_of_their_mean_size": 11.1}}}, {"quantity": "shift from free InMe3's In bonded to 3 C, in eV", "methods_and_checks": ["Plane-wave PAW DFT in VASP 6.6.1, as the difference of total energies with and without a core hole, corrected on a surface for the hole's periodic images. Each functional takes the same structure, which r²SCAN+rVV10 in our DFT code relaxed, mostly from a learned potential's proposal. Each element's binding energies are tied to one measured line, so the functionals' agreement on their size shows little, and it's their changes between members that test them. The runs have a frozen core, and on our test molecules r²SCAN's 2p shifts of Al, Si, P and S were on average 6 to 7% larger than all-electron PySCF's, by up to 0.6 eV, and some metals' were off by as large a share or more. A small shift whose initial- and final-state parts nearly cancel can be off by a larger one. A member with unlike atoms of an element gives the sort that its note names. Unless the quantity names an element, that atom can be of another element from one member to the next, as the one that binds comes first. Outside metals each face has its own zero, its vacuum level, so a change of binding energy between faces includes that of their potentials, and spectra wouldn't show it as it stands. Members can differ in their site and coverage, and their own records have the known errors."], "members": [{"member": "bare GaAs(110)", "note": "3d5/2 of In in C2H6In, bonded to 2 C, and to As of the surface; counted from free InMe3's In bonded to 3 C; its sort is unchecked against measurements", "r²SCAN": -0.75, "HSE06": -0.76, "PBEsol": -0.91}, {"member": "bare InP(110)", "note": "3d5/2 of In in C2H6In, bonded to 2 C, and to P and In of the surface; counted from free InMe3's In bonded to 3 C; its sort is unchecked against measurements", "r²SCAN": -2.02, "HSE06": -2.07, "PBEsol": -2.02}], "agreement": {"margin": 0.1, "all methods": {"on_each_member's_sign": {"agree": 2, "disagree": 0}, "on_each_pair's_order": {"agree": 1, "disagree": 0}}, "HSE06 against r²SCAN": {"on_each_member's_sign": {"agree": 2, "disagree": 0}, "on_each_pair's_order": {"agree": 1, "disagree": 0}, "mean_difference": -0.03, "mean_absolute_difference_as_percent_of_the_mean_size": 2.2, "mean_absolute_difference_in_changes_between_members_as_percent_of_their_mean_size": 3.1}, "PBEsol against r²SCAN": {"on_each_member's_sign": {"agree": 2, "disagree": 0}, "on_each_pair's_order": {"agree": 1, "disagree": 0}, "mean_difference": -0.08, "mean_absolute_difference_as_percent_of_the_mean_size": 5.8, "mean_absolute_difference_in_changes_between_members_as_percent_of_their_mean_size": 12.6}}}, {"quantity": "C 1s binding energy from the clean face's vacuum level, in eV", "methods_and_checks": ["Plane-wave PAW DFT in VASP 6.6.1, as the difference of total energies with and without a core hole, corrected on a surface for the hole's periodic images. Each functional takes the same structure, which r²SCAN+rVV10 in our DFT code relaxed, mostly from a learned potential's proposal. Each element's binding energies are tied to one measured line, so the functionals' agreement on their size shows little, and it's their changes between members that test them. The runs have a frozen core, and on our test molecules r²SCAN's 2p shifts of Al, Si, P and S were on average 6 to 7% larger than all-electron PySCF's, by up to 0.6 eV, and some metals' were off by as large a share or more. A small shift whose initial- and final-state parts nearly cancel can be off by a larger one. A member with unlike atoms of an element gives the sort that its note names. Unless the quantity names an element, that atom can be of another element from one member to the next, as the one that binds comes first. Outside metals each face has its own zero, its vacuum level, so a change of binding energy between faces includes that of their potentials, and spectra wouldn't show it as it stands. Members can differ in their site and coverage, and their own records have the known errors."], "members": [{"member": "bare GaAs(110)", "note": "1s of C in CH3, bonded to 3 H, and to Ga of the surface; its sort is unchecked against measurements", "r²SCAN": 288.02, "HSE06": 288.0, "PBEsol": 288.1}, {"member": "bare InP(110)", "note": "1s of C in CH3, bonded to 3 H, and to P of the surface; its sort is unchecked against measurements", "r²SCAN": 289.6, "HSE06": 289.56, "PBEsol": 289.53}], "agreement": {"margin": 0.1, "all methods": {"on_each_member's_sign": {"agree": 2, "disagree": 0}, "on_each_pair's_order": {"agree": 1, "disagree": 0}}, "HSE06 against r²SCAN": {"on_each_member's_sign": {"agree": 2, "disagree": 0}, "on_each_pair's_order": {"agree": 1, "disagree": 0}, "mean_difference": -0.03, "mean_absolute_difference_as_percent_of_the_mean_size": 0.0, "mean_absolute_difference_in_changes_between_members_as_percent_of_their_mean_size": 1.3}, "PBEsol against r²SCAN": {"on_each_member's_sign": {"agree": 2, "disagree": 0}, "on_each_pair's_order": {"agree": 1, "disagree": 0}, "mean_difference": 0.005, "mean_absolute_difference_as_percent_of_the_mean_size": 0.0, "mean_absolute_difference_in_changes_between_members_as_percent_of_their_mean_size": 9.5}}}, {"quantity": "shift from free InMe3's C bonded to 3 H and In, in eV", "methods_and_checks": ["Plane-wave PAW DFT in VASP 6.6.1, as the difference of total energies with and without a core hole, corrected on a surface for the hole's periodic images. Each functional takes the same structure, which r²SCAN+rVV10 in our DFT code relaxed, mostly from a learned potential's proposal. Each element's binding energies are tied to one measured line, so the functionals' agreement on their size shows little, and it's their changes between members that test them. The runs have a frozen core, and on our test molecules r²SCAN's 2p shifts of Al, Si, P and S were on average 6 to 7% larger than all-electron PySCF's, by up to 0.6 eV, and some metals' were off by as large a share or more. A small shift whose initial- and final-state parts nearly cancel can be off by a larger one. A member with unlike atoms of an element gives the sort that its note names. Unless the quantity names an element, that atom can be of another element from one member to the next, as the one that binds comes first. Outside metals each face has its own zero, its vacuum level, so a change of binding energy between faces includes that of their potentials, and spectra wouldn't show it as it stands. Members can differ in their site and coverage, and their own records have the known errors."], "members": [{"member": "bare GaAs(110)", "note": "1s of C in CH3, bonded to 3 H, and to Ga of the surface; counted from free InMe3's C bonded to 3 H and In; its sort is unchecked against measurements", "r²SCAN": -1.33, "HSE06": -1.39, "PBEsol": -1.37}, {"member": "bare InP(110)", "note": "1s of C in CH3, bonded to 3 H, and to P of the surface; counted from free InMe3's C bonded to 3 H and In; its sort is unchecked against measurements", "r²SCAN": 0.25, "HSE06": 0.18, "PBEsol": 0.06}], "agreement": {"margin": 0.1, "all methods": {"on_each_member's_sign": {"agree": 1, "disagree": 0, "too_close_to_tell": 1}, "on_each_pair's_order": {"agree": 1, "disagree": 0}}, "HSE06 against r²SCAN": {"on_each_member's_sign": {"agree": 2, "disagree": 0}, "on_each_pair's_order": {"agree": 1, "disagree": 0}, "mean_difference": -0.065, "mean_absolute_difference_as_percent_of_the_mean_size": 8.2, "mean_absolute_difference_in_changes_between_members_as_percent_of_their_mean_size": 0.6}, "PBEsol against r²SCAN": {"on_each_member's_sign": {"agree": 1, "disagree": 0, "too_close_to_tell": 1}, "on_each_pair's_order": {"agree": 1, "disagree": 0}, "mean_difference": -0.115, "mean_absolute_difference_as_percent_of_the_mean_size": 14.6, "mean_absolute_difference_in_changes_between_members_as_percent_of_their_mean_size": 9.5}}}, {"quantity": "shift from the substrate's own line, of a surface atom that the species has changed, in eV", "methods_and_checks": ["Plane-wave PAW DFT in VASP 6.6.1, as the difference of total energies with and without a core hole, corrected on a surface for the hole's periodic images. Each functional takes the same structure, which r²SCAN+rVV10 in our DFT code relaxed, mostly from a learned potential's proposal. Each element's binding energies are tied to one measured line, so the functionals' agreement on their size shows little, and it's their changes between members that test them. The runs have a frozen core, and on our test molecules r²SCAN's 2p shifts of Al, Si, P and S were on average 6 to 7% larger than all-electron PySCF's, by up to 0.6 eV, and some metals' were off by as large a share or more. A small shift whose initial- and final-state parts nearly cancel can be off by a larger one. A member with unlike atoms of an element gives the sort that its note names. Unless the quantity names an element, that atom can be of another element from one member to the next, as the one that binds comes first. Outside metals each face has its own zero, its vacuum level, so a change of binding energy between faces includes that of their potentials, and spectra wouldn't show it as it stands. Members can differ in their site and coverage, and their own records have the known errors."], "members": [{"member": "bare GaAs(110)", "note": "2p3/2 of surface Ga bonded to 3 As, and to C of the species; its sort is unchecked against measurements", "r²SCAN": -0.42, "HSE06": -0.43, "PBEsol": -0.37}, {"member": "bare InP(110)", "note": "3d5/2 of surface In bonded to 3 P, and to In of the species; its sort is unchecked against measurements", "r²SCAN": -0.55, "HSE06": -0.54, "PBEsol": -0.48}], "agreement": {"margin": 0.1, "all methods": {"on_each_member's_sign": {"agree": 2, "disagree": 0}, "on_each_pair's_order": {"agree": 1, "disagree": 0}}, "HSE06 against r²SCAN": {"on_each_member's_sign": {"agree": 2, "disagree": 0}, "on_each_pair's_order": {"agree": 1, "disagree": 0}, "mean_difference": 0.0, "mean_absolute_difference_as_percent_of_the_mean_size": 2.1, "mean_absolute_difference_in_changes_between_members_as_percent_of_their_mean_size": 15.4}, "PBEsol against r²SCAN": {"on_each_member's_sign": {"agree": 2, "disagree": 0}, "on_each_pair's_order": {"agree": 1, "disagree": 0}, "mean_difference": 0.06, "mean_absolute_difference_as_percent_of_the_mean_size": 12.4, "mean_absolute_difference_in_changes_between_members_as_percent_of_their_mean_size": 15.4}}}]}